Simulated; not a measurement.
{"formula": "Ta2NiSi2", "space_group": "C2/m", "property": "optical response and colour of a metal", "method": {"name": "r²SCAN", "program": "dft", "known_error": "In our tests on 21 metals, its reflectance near 633 nm missed the measured one by 4 percentage points in the median, but by 19 to 28 in copper, TiN and AuAl₂, and in an earlier test by 38 in VN."}, "notes": ["The spectrum is that of independent particles, without local fields or spin–orbit coupling. The free electrons' damping isn't calculated, but taken as 0.1 eV. The transitions between bands are smeared by 0.1 eV, and their lifetimes, which would smooth peaks and dips, are left out.", "A reflectance is a flat surface's at normal incidence, and the colour is that of its mirror reflection in daylight. They and ε are means over polarisations. The film is free-standing and has that mean ε, and the sunlight is AM1.5G. The sphere is far smaller than the wavelength, and a value for a range is a mean over photon energy.", "The lowest plasmon is taken as the first energy at which ε₁ rises through zero with an ε₂ under 2, or under 5 if that zero is sharp. The strongest peak of energy loss can lie far higher. Over 8 eV ε₁ often grazes zero, so the plasmon can be many eV wide, and another zero could have counted. Its energy hasn't been tested against measurement."], "caution": "The crystal's structure or ground state is in some doubt; see the notes after the results.", "structure": {"cell": {"a": 9.475, "b": 3.684, "c": 9.066, "beta": 117.96}, "sites": [["Ta", "4i", 0.015, 0, 0.1779], ["Ta", "4i", 0.1937, 0, 0.6031], ["Ni", "4i", 0.2909, 0, 0.1537], ["Si", "4i", 0.3534, 0, 0.9372], ["Si", "4i", 0.4761, 0, 0.615]], "relaxed_in": "r²SCAN", "starting_structure": "a calculated one from the Open Quantum Materials Database"}, "values": {"unscreened_plasma_energy_of_free_electrons_eV": 2.3, "least_unscreened_plasma_energy_over_polarisations_eV": 2.15, "polarisation_of_plasmon_and_onset": "in the direction in which the crystal conducts best", "lowest_plasmon_eV": 21.15, "interband_onset_eV": null, "reflectance_percent": {"450 nm": 48, "550 nm": 49, "633 nm": 50, "650 nm": 51}, "permittivity_at_633_nm": {"ε1": 4.6, "ε2": 20}, "interband_ε2": {"0.5 eV": 65, "0.75 eV": 46, "1 eV": 38, "1.25 eV": 31, "1.5 eV": 25, "2 eV": 19, "3 eV": 16, "5 eV": 12}, "colour_CIELAB": {"L*": 76, "a*": 0, "b*": 1, "C*": 1}, "sunlight_absorbed_by_an_opaque_piece_percent": 46, "daylight_through_a_10_nm_film_percent": 23, "width_of_hyperbolic_range_eV": 0.0, "absorption_of_a_small_sphere_in_water_um2_per_um3": {"400 to 700 nm": 12, "700 to 1350 nm": 4.6}, "mean_interband_ε2_from_800_to_2500_nm": 39}, "ground_state": {"method": "r²SCAN", "program": "dft", "energy_above_hull_meV_per_atom": 34, "magnetic_order": "none"}, "notes_on_the_results": {"notes": ["The free electrons' plasma energy is 2.30 eV (2.5 at 14° from c, 2.2 along b and 2.2 at 42° from a). The plasmon is given for light polarised in the direction in which the crystal conducts best. That polarisation's ε₁ first rises through zero at 0.25 eV, but with an ε₂ of 147 that is too damped to count as a plasmon. The lowest zero that is sharp, or has little loss, is the plasmon at 21.15 eV.", "For light polarised in the direction in which the crystal conducts best, the ε₂ of the transitions between bands is already over 1 at 0.3 eV, the lowest energy that is looked at, so no onset is given. A clear window, in which it stays under 1 just above the plasmon, is looked for only where the plasmon lies under 5 eV.", "At 633 nm, depending on the polarisation, the reflectance runs from 47 to 55%, a contrast of 8 points.", "The absorption of a small sphere of it in water has no strong, clear peak between 0.5 and 5 eV, but rises to 36 μm² per μm³ by 5 eV. The sphere's plasmon needs ε₁ near −3.5 and a small ε₂.", "From 5.95 eV to 7.65 eV, ε₁ is negative for one polarisation and positive for another, and that is the widest of several such stretches. But to count as hyperbolic it has to be larger in size than ε₂ in both, and no such range is 0.05 eV wide. Within that stretch it comes nearest at 6.85 eV, where ε is −1.4 + 13i along b and 1.2 + 11i at 14° from a.", "The remaining notes are on the crystal's structure and ground state.", "The crystal lies 34 meV per atom above another structure of this formula, one from our own calculations in space group C2/c."]}, "run_times": {"this_property": ["r²SCAN single point with independent-particle optics (10 atoms, 480 k-points, 74 empty bands): 12 min on 16 vCPUs (AMD EPYC)."]}}